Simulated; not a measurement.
{"formula": "PdSe2S2", "space_group": "P-1", "property": "Bader charges", "method": {"name": "r²SCAN, with Bader's analysis of the density", "program": "our DFT code", "known_error": "In our tests on over 100 crystals, our DFT code's and VASP's mean charges of an element differed by 0.01 e in the median, and by about 0.3 e at most, in perchlorates, where our DFT code's match a calculation with all the electrons."}, "notes": ["A Bader charge is not an oxidation state: in a salt it's usually smaller, and in an alloy it also counts how the atoms share the space.", "Our own script averages the atoms' charges, and gives any maximum of the density on a bond between two like atoms of a non-metal or metalloid to those atoms.", "Electrons between the atoms, as in an electride, count as an atom's unless the density has a maximum there."], "structure": {"cell": {"a": 3.921, "b": 4.903, "c": 5.734, "alpha": 102, "beta": 100.29, "gamma": 92.47}, "sites": [["Pd", "1a", 0, 0, 0], ["Se", "2i", 0.4523, 0.6455, 0.8628], ["S", "2i", 0.1211, 0.8765, 0.3866]], "relaxed_in": "r²SCAN", "starting_structure": "a calculated one from the Alexandria database"}, "values": {"mean_charges_e": {"Pd": 0.35, "Se": -0.03, "S": -0.14}, "mean_basin_volumes_Å3": {"Pd": 16.2, "Se": 23.6, "S": 21.1}}, "ground_state": {"method": "r²SCAN", "program": "our DFT code", "energy_above_hull_meV_per_atom": 94, "magnetic_order": "none"}, "run_times": {"this_property": ["Our DFT code, r²SCAN single point with Bader charges (5 atoms, 880 k-points): 14 s on 16 vCPUs (AMD EPYC)."]}}